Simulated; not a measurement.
{"reaction": "SiF3(Me-amd) → SiF3 + Me-amd", "what": "Loss of Me-amd from (N,N'-dimethylacetamidinato)trifluorosilane as a radical, in the gas", "ligands": {"Me-amd": "N,N'-dimethylacetamidinato"}, "about": "Each species is calculated as one uncharged molecule in vacuum, in its lowest form found, whatever its form in a real solid, liquid or vapour. Molecules are chosen to fill series, and some have never been made.", "series": ["Loss of X from SiF3X as a radical, in the gas", "Loss of Me-amd from Si(Me-amd)Z3 as a radical, in the gas"], "method": {"program": "The DFT code, in Gaussian basis sets, with all electrons and scalar relativity (X2C).", "structures": "Shapes, conformers and spins were searched with the learned potential OrbMol-v2. The lowest few of each spin were then relaxed in PBE0-D3(BJ), which also gave the harmonic vibrations. That used x2c-TZVPPall on C and H, and the energies' basis on other atoms.", "energies": "Single points on those structures, each with a search for lower electronic states, in x2c-TZVPPall (quadruple zeta from K on) with added diffuse functions, and with no counterpoise correction. Open shells are unrestricted, and so is a singlet where that lowers it. Each species has the spin that is lowest in ωB97M-V, which is the main method. ωB97M(2) is a double hybrid.", "CCSD(T)": "On restricted Hartree–Fock orbitals, in x2c-TZVPPall, plus MP2's change on going to x2c-QZVPPall with added diffuse functions. Hf to Hg instead have cc-pwCVTZ-PP and cc-pwCVQZ-PP, with core potentials. The valence is correlated, with any shells just under it, and the rest is frozen. It isn't extrapolated to a complete basis. Where CCSD(T)'s reference wasn't Hartree–Fock's lowest determinant, both runs of MP2 kept that reference, by maximum overlap. ", "thermal_terms": "An ideal gas at 1 bar, of rigid rotors with PBE0-D3(BJ)'s unscaled harmonic vibrations. The entropy of modes under about 100 cm⁻¹ is damped by Grimme's formula. Only one conformer counts, so entropies and free energies of floppy molecules are rough. All the methods share these terms, and the spin–orbit shift.", "charges_and_bond_orders": "Intrinsic charges and spin populations come from the DFT code's own form of intrinsic atomic orbitals, and bond orders are Wiberg–Mayer indices in similar orbitals.", "spin_orbit_coupling": "Only degenerate radicals' first-order lowering is counted, from their PBE0 orbitals, or for a free atom from the DFT code's built-in PBE atom."}, "check_against_measurements": "This reaction counts as unchecked, as the check had too few cases like it. On 36 measured main-group bond enthalpies (nearly all to H, halogens or alkyls, and none of them to Ga or In), ωB97M-V is off by a mean of 10 kJ/mol (3.1%), and passes the marks that were set beforehand.", "check_of_the_search": "Of 139 random reactions that were searched again, with 2.5 times the effort and other random starts, 0 of 263 species and 2 of 32 saddles came out over 4 kJ/mol lower. The largest fall in a barrier was 41 kJ/mol (13%). The reaction enthalpies moved by a mean of 0.1 kJ/mol (0.04%). That leaves out 1 whose repeat hadn't ended.", "doubts": ["Some of these results are doubtful; see the notes after them."], "products_less_reactants": {"enthalpy_at_298_K_kJ_per_mol": {"ωB97M-V": 465.4, "PBE0-D3(BJ)": 443.5, "r²SCAN-D4": 427.4, "ωB97M(2)": 462.2, "CCSD(T)": 458.1}, "agreement": "The 5 values agree on its sign. They span 38 kJ/mol, or 8% of ωB97M-V's.", "its_parts_kJ_per_mol": {"ωB97M-V electronic energy": 480.8, "spin–orbit shift": 0.0, "PBE0-D3(BJ) zero-point energy": -16.9, "heating to 298 K": 1.4}, "PBE0-D3(BJ)_entropy_at_298_K_J_per_mol_K": 193, "ωB97M-V_Gibbs_energy_at_1_bar_kJ_per_mol": {"298 K": 408, "500 K": 368, "700 K": 328}, "D3(BJ)_dispersion's_part_of_PBE0's_value_kJ_per_mol": 12.7}, "the_broken_bond_in_PBE0-D3(BJ)": {"ligand": "Me-amd", "binds": "by 2 of its 2 possible donor atoms", "distances_Å": {"Si–N": [1.788, 1.984]}, "sum_of_those_bonds'_orders": 1.05, "ligand's_intrinsic_charge_e": -0.19, "ligand's_Bader_charge_e": -0.71, "electronic_energy_to_part_the_unrelaxed_fragments_kJ_per_mol": 538, "their_relaxation_afterwards_kJ_per_mol": {"the rest": -25, "the ligand": -56}}, "ceilings_on_the_rate": {"method": "A rough ceiling, as no path was searched: the equilibrium constant, times the rate at which the two products would rejoin if every collision of hard spheres 5 Å across did so, and at most kT/h. A barrier to rejoining, a change of spin or the need to line up makes the real rate lower, perhaps by powers of ten. It's the forward rate alone, in the high-pressure limit, so a small molecule at a reactor's pressure can be far slower, and a surface far faster. The rates aren't checked against measurements, and an error of 10 kJ/mol changes one 8-fold at 300 °C. The methods share their entropies, whose error can be tenfold too, and isn't in the spread.", "200 °C": {"log10_of_the_rate_per_s": {"ωB97M-V": -31.4, "PBE0-D3(BJ)": -29.0, "r²SCAN-D4": -27.2, "ωB97M(2)": -31.1, "CCSD(T)": -30.6}, "spread_across_methods_in_powers_of_ten": 4.2, "in_ωB97M-V": {"set_by": "the products' parting", "ΔH_kJ_per_mol": 464, "log10_of_the_prefactor_of_exp(−ΔH/RT)_per_s": 19.8}}, "300 °C": {"log10_of_the_rate_per_s": {"ωB97M-V": -22.5, "PBE0-D3(BJ)": -20.5, "r²SCAN-D4": -19.0, "ωB97M(2)": -22.2, "CCSD(T)": -21.8}, "spread_across_methods_in_powers_of_ten": 3.5, "in_ωB97M-V": {"set_by": "the products' parting", "ΔH_kJ_per_mol": 463, "log10_of_the_prefactor_of_exp(−ΔH/RT)_per_s": 19.8}}, "400 °C": {"log10_of_the_rate_per_s": {"ωB97M-V": -16.2, "PBE0-D3(BJ)": -14.5, "r²SCAN-D4": -13.2, "ωB97M(2)": -15.9, "CCSD(T)": -15.6}, "spread_across_methods_in_powers_of_ten": 2.9, "in_ωB97M-V": {"set_by": "the products' parting", "ΔH_kJ_per_mol": 462, "log10_of_the_prefactor_of_exp(−ΔH/RT)_per_s": 19.7}}}, "species": [{"species": "SiF3(Me-amd)", "name": "(N,N'-dimethylacetamidinato)trifluorosilane", "formula": "C4H9F3N2Si", "spin": "singlet", "starts_relaxed": {"by the learned potential": 24, "by DFT, until clearly higher": 1}, "in_PBE0-D3(BJ)": {"bonds_to_the_centre": [{"ligand": "F", "count": 1, "distances_Å": {"Si–F": 1.618}, "bond_order": 0.6, "relaxed_force_constant_N_per_m": 447, "ligand's_intrinsic_charge_e": -0.59}, {"ligand": "F", "count": 2, "distances_Å": {"Si–F": 1.597}, "bond_order": 0.65, "relaxed_force_constant_N_per_m": 497, "ligand's_intrinsic_charge_e": -0.57}, {"ligand": "Me-amd", "count": 1, "binds": "by 2 of its 2 possible donor atoms", "distances_Å": {"Si–N": [1.788, 1.984]}, "sum_of_those_bonds'_orders": 1.05, "ligand's_intrinsic_charge_e": -0.19}], "angles_degrees": {"F–Si–F": [98, 114], "F–Si–N": [91, 95, 121, 163], "N–Si–N": [68]}, "centre's_charge_e": {"intrinsic": 1.92, "Bader": 3.29}, "dipole_moment_D": 6.85, "highest_filled_level_eV": -6.93, "orbital_gap_eV": 6.37, "zero_point_energy_kJ_per_mol": 373.2, "entropy_at_298_K_J_per_mol_K": 452, "strongest_harmonic_infrared_bands_[cm⁻¹,km/mol]": [[815, 148], [865, 198], [941, 196], [1550, 296], [1721, 256]], "atoms_Å": "Si 0.000 0.000 0.000; F 1.507 0.448 0.383; F -0.766 1.227 0.677; F 0.136 0.130 -1.586; C 1.071 -2.323 1.562; N 0.093 -1.592 0.809; C -1.159 -1.987 0.500; C -1.733 -3.292 0.898; N -1.691 -1.022 -0.180; C -2.995 -0.930 -0.753; H 1.972 -1.716 1.619; H 0.736 -2.527 2.584; H 1.331 -3.273 1.085; H -1.710 -3.387 1.985; H -1.125 -4.102 0.490; H -2.757 -3.409 0.553; H -3.522 -0.064 -0.345; H -3.597 -1.820 -0.561; H -2.919 -0.792 -1.834"}}, {"species": "SiF3", "name": "silicon trifluoride", "formula": "F3Si", "spin": "doublet", "⟨S²⟩_in_ωB97M-V": 0.751, "starts_relaxed": {"by the learned potential": 16, "by DFT, until clearly higher": 3}, "in_PBE0-D3(BJ)": {"bonds_to_the_centre": [{"ligand": "F", "count": 3, "distances_Å": {"Si–F": 1.581}, "bond_order": 0.73, "relaxed_force_constant_N_per_m": 555, "ligand's_intrinsic_charge_e": -0.54}], "angles_degrees": {"F–Si–F": [108]}, "centre's_charge_e": {"intrinsic": 1.63, "Bader": 2.55}, "centre's_intrinsic_spin_population": 0.83, "dipole_moment_D": 1.11, "highest_filled_level_eV": -7.92, "orbital_gap_eV": 4.48, "zero_point_energy_kJ_per_mol": 22.1, "entropy_at_298_K_J_per_mol_K": 283, "strongest_harmonic_infrared_bands_[cm⁻¹,km/mol]": [[282, 20], [399, 58], [826, 75], [954, 371]], "atoms_Å": "Si 0.000 0.000 0.000; F -1.015 0.765 0.940; F -0.079 0.652 -1.438; F 1.459 0.234 0.562"}}, {"species": "Me-amd", "name": "the neutral radical of the N,N'-dimethylacetamidinato ligand", "formula": "C4H9N2", "smiles": "C[N]C(C)=NC", "spin": "doublet", "⟨S²⟩_in_ωB97M-V": 0.786}], "notes_on_the_results": {"doubts": ["The DFT code warned of Me-amd in CCSD(T) (reference not lowest), so that method's value is less sure."]}, "run_times": ["search over shapes, conformers and spins, with the learned potential OrbMol-v2, 3 runs (4 to 19 atoms): 37 to 90 s each on 4 vCPUs (AMD EPYC).", "PBE0-D3(BJ) relaxations and vibrations, in the DFT code (19 atoms): 120 s on 8 vCPUs (AMD EPYC).", "single points in four functionals, with PBE0's charges and bond orders, in the DFT code (19 atoms): 129 s on 8 vCPUs (AMD EPYC).", "PBE0-D3(BJ) relaxations and vibrations, in the DFT code, 2 runs (4 to 15 atoms): 34 to 69 s each on 4 vCPUs (AMD EPYC).", "single points in four functionals, with PBE0's charges and bond orders, in the DFT code, 2 runs (4 to 15 atoms): 13 to 68 s each on 4 vCPUs (AMD EPYC).", "CCSD(T) in a triple-zeta basis, and MP2 in a quadruple-zeta one, in the DFT code, 3 runs (15 to 19 atoms): 464 to 651 s each on 16 vCPUs (AMD EPYC).", "CCSD(T) in a triple-zeta basis, and MP2 in a quadruple-zeta one, in the DFT code (4 atoms): 16 s on 4 vCPUs (AMD EPYC).", "PBE0-D3(BJ) single points of the two unrelaxed fragments, in the DFT code (15 atoms): 8 s on 4 vCPUs (AMD EPYC)."]}